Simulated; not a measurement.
{"formula": "MoSeS", "space_group": "R3m", "property": "point defect", "of": {"defect": "Re on Mo's site"}, "method": {"name": "HSE06 supercell at one k-point, with the atoms held where r²SCAN+rVV10 left them after a search in PBEsol, and corrected for its size", "program": "VASP 6.6.1, with our DFT code for the band gap and the permittivities, our DFT code for the step to the valence-band top, and pydefect 0.10.1 for the correction", "known_error": "Twenty donors' levels were 0.13 eV from measured ones on average, but the eight deeper than 0.1 eV were 0.3 off and the worst 1.2. Any check of this hybrid's levels against measurement, here or in the notes, used r²SCAN's step from the supercell's highest filled level to the valence-band top. None was repeated with the hybrid's own step, which is used here. That step is calculated in our DFT code, and is taken to be the same in VASP."}, "notes": ["Charges from +3 to −1 were calculated, in a supercell of 48 atoms whose images lie 9.8 Å apart. There, at one mean-value k-point, away from Γ, VASP relaxed 15 defect structures with PBEsol, and then, with r²SCAN+rVV10, the best at each charge that the defect held. A relaxation stops, often at its first step in the second functional, once it is predicted to gain under 4 meV more in the first or 8 meV in the second, and that gain is counted. One that runs out of steps may have up to 50 meV left. The size correction (after Kumagai and Oba) uses a static permittivity of 6.6 to 16.0 by axis.", "Where Re has a partly filled d or f shell, its levels are less sure, since its structures and spins are r²SCAN's, and a hybrid too can misplace such a shell.", "Only the nearest neighbours are listed, so longer bonds may be left out."], "caution": "Some of these results are doubtful; see the notes after them.", "structure": {"cell": {"a": 3.241, "c": 19.07}, "sites": [["Mo", "3a", 0, 0, 0], ["Se", "3a", 0, 0, 0.2447], ["S", "3a", 0, 0, 0.4131]], "relaxed_in": "r²SCAN+rVV10", "starting_structure": "a calculated one from the Open Quantum Materials Database"}, "values": {"host_band_gap_eV": 1.38, "stable_charges": [1, 0], "further_charges_may_be_stable": true, "transition_levels": [{"charges": "+1/0", "above_valence_band_eV": null, "below_conduction_band_eV": null}]}, "ground_state": {"method": "r²SCAN+rVV10", "program": "our DFT code", "energy_above_hull_meV_per_atom": 7, "magnetic_order": "none"}, "notes_on_the_results": {"notes": ["VASP then ran HSE06 on three of the defect's structures and on the perfect cell, with the atoms held. Those are the states that were stable in r²SCAN or might become so, and the hybrid hasn't tested any other charge. The valence-band top is the perfect cell's highest level, moved by HSE06's own step from its k-point to the true top, and the gap of 1.4 eV is HSE06's by our DFT code. The step from the perfect cell's highest filled level to the valence-band top is 0.53 eV, by two HSE06 runs in our DFT code on r²SCAN+rVV10's structures: the perfect supercell at its one k-point, and the crystal's own cell on a k-mesh. Having only one k-point shifts that level, usually downwards through the exact exchange, and counting the step from it cancels that error.", "A carrier is widely spread in the hybrid. In so small a cell its exchange with itself and the size correction then make its level too deep, so that isn't settled.", "A charge of −1 isn't counted, since its last carriers are probably the band's own, which only so small a cell holds near the defect.", "As the Fermi level rises through the gap, the defect's charge seems to go from +1 to 0, then −1. (+1/0) isn't settled, and came out 1.07 eV above the valence-band top and 0.30 eV below the conduction-band bottom. (0/−1) isn't settled, and came out 1.32 eV above the valence-band top and 0.06 eV below the conduction-band bottom.", "Counting from the valence-band top, the study from r²SCAN+rVV10's energies, in the same gap, has (+1/0) at 1.19 eV.", "At a charge of +1, it has 3 S at 2.39 Å and 3 Se at 2.51 Å, where Mo had 3 S at 2.41 Å and 3 Se at 2.52 Å. At a charge of 0, with one unpaired electron and 33% of the atoms' spin on one Re, it has 3 S at 2.39 Å and 3 Se at 2.52 Å, where Mo had 3 S at 2.41 Å and 3 Se at 2.52 Å. At a charge of −1, it has 3 S at 2.35 to 2.41 Å and 3 Se at 2.49 to 2.55 Å, where Mo had 3 S at 2.41 Å and 3 Se at 2.52 Å.", "At a charge of −1, HSE06 leaves a force of 0.7 eV/Å, net of any in the perfect cell, on an atom, so that state might gain up to some tenths of an eV by relaxing. At a charge of 0 and −1 a carrier has a wide orbital, which in so small a cell gains up to 0.14 eV too much by exchange with itself, so it may be bound that much less.", "At least one of VASP's SCFs in the hybrid diverged. Our script discards such an SCF and tries again, with gentler mixing or else by direct minimisation (ALGO = All), which the inputs here may not show. A retry can fail too, or end in an electronic state that isn't the lowest.", "The remaining notes are on the crystal's structure and ground state.", "At its size, the gap in r²SCAN+rVV10 is typically 20 to 40% too narrow, by our tests, and can be under half the real one."]}, "run_times": {"this_property": ["Our DFT code, r²SCAN single point, 2 runs (3 atoms): 3 s (196 k-points) and 4 s (722 k-points) on 4 vCPUs (AMD EPYC).", "Our DFT code, r²SCAN single point with band energies, 3 runs (3 atoms): from 4 s (196 k-points, bands at 37 k-points) to 6 s (432 k-points, bands at 4 k-points) on 4 vCPUs (AMD EPYC), summing to 16 s.", "Our DFT code, HSE06 single point with band energies (3 atoms, 432 k-points, bands at 3 k-points): 39 s on 16 vCPUs (AMD EPYC).", "Our DFT code, r²SCAN DFPT Γ-point phonons, permittivity and Born charges with their ground state (3 atoms, 338 k-points, further k-points of its own for the field's response): 28 s on 4 vCPUs (AMD EPYC).", "pydefect, finite-size charge corrections, 17 runs: 2 to 3 s each on 4 vCPUs, summing to 42 s.", "Our DFT code, HSE06 single point of the perfect supercell for the step to the valence-band top (48 atoms, 1 k-point): 23 s on 16 vCPUs (Intel Xeon).", "Our DFT code, HSE06 single point with band edges for the step to the valence-band top (3 atoms, 324 k-points): 15 s on 16 vCPUs (Intel Xeon).", "Its runs, timed or not, include those on the perfect crystal, and the semilocal search for the defect's structures."]}}